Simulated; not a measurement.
{"formula": "Cu6GaSi", "space_group": "Pmm2", "property": "optical response and colour of a metal", "method": {"name": "r²SCAN", "program": "dft", "known_error": "In our tests on 21 metals, its reflectance near 633 nm missed the measured one by 4 percentage points in the median, but by 19 to 28 in copper, TiN and AuAl₂, and in an earlier test by 38 in VN."}, "notes": ["The spectrum is that of independent particles, without local fields or spin–orbit coupling. The free electrons' damping isn't calculated, but taken as 0.1 eV. The transitions between bands are smeared by 0.1 eV, and their lifetimes, which would smooth peaks and dips, are left out.", "A reflectance is a flat surface's at normal incidence, and the colour is that of its mirror reflection in daylight. They and ε are means over polarisations. The film is free-standing and has that mean ε, and the sunlight is AM1.5G. The sphere is far smaller than the wavelength, and a value for a range is a mean over photon energy. The dip is the lowest clear local minimum from 390 to 750 nm, and its place is only rough.", "r²SCAN puts the filled d bands of Cu too high, so any transitions from them begin too low, in a true metal by some tenths of an eV.", "The lowest plasmon is taken as the first energy at which ε₁ rises through zero with an ε₂ under 2, or under 5 if that zero is sharp. The strongest peak of energy loss can lie far higher. Over 8 eV ε₁ often grazes zero, so the plasmon can be many eV wide, and another zero could have counted. Its energy hasn't been tested against measurement."], "values": {"unscreened_plasma_energy_of_free_electrons_eV": 7.37, "least_unscreened_plasma_energy_over_polarisations_eV": 6.79, "polarisation_of_plasmon_and_onset": "along a", "lowest_plasmon_eV": 16.07, "interband_onset_eV": null, "reflectance_percent": {"450 nm": 47, "550 nm": 40, "633 nm": 74, "650 nm": 78}, "permittivity_at_633_nm": {"ε1": -8.9, "ε2": 5.3}, "dip_in_reflectance": {"wavelength_nm": 520, "reflectance_percent": 33}, "interband_ε2": {"0.5 eV": 112, "0.75 eV": 41, "1 eV": 19, "1.25 eV": 9.9, "1.5 eV": 6.1, "2 eV": 4.6, "3 eV": 15, "5 eV": 7.2}, "plasmonic_quality_−ε1/ε2_at_633_nm": 1.7, "colour_CIELAB": {"L*": 75, "a*": 26, "b*": 3, "C*": 26}, "sunlight_absorbed_by_an_opaque_piece_percent": 26, "daylight_through_a_10_nm_film_percent": 52, "width_of_hyperbolic_range_eV": 0.0, "absorption_of_a_small_sphere_in_water_um2_per_um3": {"400 to 700 nm": 22, "700 to 1350 nm": 2.0}, "mean_interband_ε2_from_800_to_2500_nm": 30}, "structure": {"cell": {"a": 4.126, "b": 5.158, "c": 4.464}, "sites": [["Cu", "1a", 0, 0, 0], ["Cu", "1d", 0.5, 0.5, 0.3214], ["Cu", "2g", 0, 0.2439, 0.487], ["Cu", "2h", 0.5, 0.2457, 0.8193], ["Ga", "1b", 0, 0.5, 0.9763], ["Si", "1c", 0.5, 0, 0.3255]], "relaxed_in": "r²SCAN", "starting_structure": "a guess, made by putting other elements into a known structure and scaling its cell"}, "ground_state": {"method": "r²SCAN", "program": "dft", "energy_above_hull_meV_per_atom": 10, "magnetic_order": "none"}, "notes_on_the_results": {"notes": ["The free electrons' plasma energy is 7.37 eV (8.3 along a, 6.9 along b and 6.8 along c). The plasmon is given for light polarised along a, where the crystal conducts best. That polarisation's ε₁ first rises through zero at 2.46 eV, but with an ε₂ of 11 that is too damped to count as a plasmon. The lowest zero that is sharp, or has little loss, is the plasmon at 16.07 eV. By axis, the lowest plasmons are: none under 8 eV (a zero at 2.46 eV is too damped) along a, 2.31 eV along b and none under 8 eV (a zero at 2.27 eV is too damped) along c.", "Up to 8 eV, the mean ε₂ of the transitions between bands has a local peak of 16 at 2.9 eV. For light polarised along a, the ε₂ of the transitions between bands is already over 1 at 0.3 eV, the lowest energy that is looked at, so no onset is given. A clear window, in which it stays under 1 just above the plasmon, is looked for only where the plasmon lies under 5 eV.", "At 633 nm, by axis, ε is −7.3 + 7.2i along a, −9.9 + 3.5i along b and −9.3 + 5.1i along c. Depending on the polarisation, it reflects 65% along a, 82% along b and 76% along c, a contrast of 18 points by the unrounded values.", "Between 0.5 and 5 eV, a small sphere of it in water absorbs with its most prominent peak at 2.17 eV, where its cross-section for each volume is 48 μm² per μm³ and ε is −3.9 + 3.2i for the polarisation that absorbs most. By 5 eV that cross-section has risen further, to 68. The sphere's plasmon needs ε₁ near −3.5 and a small ε₂.", "From 2.72 eV to 2.95 eV, ε₁ is negative for one polarisation and positive for another, and that is the widest of several such stretches. But to count as hyperbolic it has to be larger in size than ε₂ in both, and no such range is 0.05 eV wide. Within that stretch it comes nearest at 2.89 eV, where ε is −1.4 + 14i along a, 1.7 + 17i along b and −1.1 + 16i along c."]}, "run_times": {"this_property": ["r²SCAN single point with independent-particle optics (8 atoms, 588 k-points, 294-point k-mesh for the optics, 99 bands, k·p interpolation between the k-points): 87 s on 4 vCPUs (Intel Xeon)."]}}